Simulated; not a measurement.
{"formula": "Ni3TeO6", "space_group": "R3", "property": "relaxed structure and ground state", "method": {"name": "MS2", "program": "VASP 6.6.1", "in_general": "The crystal is relaxed with density functional theory in VASP, a plane-wave PAW code, using MS2, a meta-GGA functional, with spin. DFT starts from a learned potential's guess (PET-MAD or PET-OMat) where that lies near the starting structure, and from the starting structure too where the guess goes far. A few collinear magnetic orders are tried wherever a moment survives, and the relaxation keeps the starting symmetry unless such an order lowers it. All this is at 0 K, for perfectly ordered crystals, without zero-point energy, spin–orbit coupling, a Hubbard U or long-range dispersion forces. VASP gives the energies, forces and stresses, and our own optimiser moves the atoms and the cell, with the stress corrected for the finite cutoff. In our tests, runs on one structure settled in states up to 0.17 eV per atom apart, and volumes were up to 8% too small."}, "values": {"volume_Å3_per_atom": 10.32, "density_g_per_cm3": 6.43, "formation_energy_eV_per_atom": -1.154, "band_gap_eV": 1.28, "least_direct_gap_eV": 1.41, "magnetic_order": "ferrimagnetic", "net_spin_moment_μB_per_formula_unit": 2.0, "largest_atomic_spin_moment_μB": 1.62}, "structure": {"cell": {"a": 5.097, "c": 13.766}, "sites": [["Ni", "3a", 0, 0, 0], ["Ni", "3a", 0, 0, 0.2011], ["Ni", "3a", 0, 0, 0.4941], ["Te", "3a", 0, 0, 0.6934], ["O", "9b", 0.0298, 0.686, 0.7631], ["O", "9b", 0.0374, 0.3693, 0.2676]], "relaxed_in": "MS2", "starting_structure": "a measured one from the Crystallography Open Database", "before_relaxation": {"space_group": "R3", "cell": {"a": 5.109, "c": 13.767}, "sites": [["Ni", "3a", 0, 0, 0], ["Ni", "3a", 0, 0, 0.2017], ["Ni", "3a", 0, 0, 0.4939], ["Te", "3a", 0, 0, 0.6958], ["O", "9b", 0.032, 0.6917, 0.7659], ["O", "9b", 0.04, 0.3702, 0.2718]]}}, "measured": ["Measured at 292 K: a = 5.109 Å and c = 13.767 Å (Becker and Berger, Acta Crystallographica E, 2006; COD 2211031). The relaxed volume is 0.5% smaller. In the measured cell, the relaxed fractional coordinates put every atom within 0.04 Å of its measured place."], "notes_on_the_results": {"notes": ["Relaxed Ni₃TeO₆: space group R3, 10 atoms in the primitive cell, 10.32 Å³ per atom, 6.43 g/cm³", "Neighbours: Ni1 has 6 O (3 at 2.02 and 3 at 2.08 Å) [NiO₆ octahedron, angles 82 to 101°]. Ni2 has 6 O (3 at 2.01 and 3 at 2.15 Å) [NiO₆ octahedron, angles 80 to 101°]. Ni3 has 6 O (3 at 2.03 and 3 at 2.11 Å) [NiO₆ octahedron, angles 77 to 102°]. Te has 6 O (3 at 1.94 and 3 at 1.98 Å) [TeO₆ octahedron, angles 83 to 98°]. O1 has 1 Te at 1.94 Å and 3 Ni (1 at 2.03, 1 at 2.08 and 1 at 2.15 Å). O2 has 1 Te at 1.98 Å and 3 Ni (1 at 2.01, 1 at 2.02 and 1 at 2.11 Å). The shortest Ni–Ni distance is 2.77 Å.", "Formation energy: −1.154 eV per atom, from ferromagnetic fcc Ni (space group Fm-3m), trigonal Te (space group P3_121) and O₂ molecules.", "Magnetism: undecided, since the lowest states are too close to rank with confidence. One has opposed spins and no net moment, and the results here are for another, which is ferrimagnetic, with a net moment of 2.00 μB per formula unit (μ₀M = 0.226 T). Spins are opposed in all of the Ni1–Ni2 pairs at 2.77 Å and in none of the Ni2–Ni3 pairs at 2.99 Å. The moments within atomic spheres, whose radii are about 0.4 of each atom's shortest bond and so grow with it, are Ni1 −1.58, Ni2 1.62, Ni3 1.60, O2 0.06 μB.", "This is the lowest state found from 17 collinear starts. On the structure relaxed from parallel spins, rougher runs with fewer k-points give the states these energies in meV per Ni, by the share of pairs that are opposed: this order (all of Ni1–Ni2 at 2.78 Å, none of Ni2–Ni3 at 3.00 Å, all of Ni1–Ni2 at 3.45 Å and all of Ni1–Ni3 at 3.78 Å), −24; none of Ni1–Ni2 at 2.78 Å, none of Ni2–Ni3 at 3.00 Å, all of Ni1–Ni2 at 3.45 Å and all of Ni1–Ni3 at 3.78 Å, −22; none of Ni1–Ni2 at 2.78 Å, all of Ni2–Ni3 at 3.00 Å, none of Ni1–Ni2 at 3.45 Å and all of Ni1–Ni3 at 3.78 Å, −18.2; parallel, 0. With each relaxed and with the full k-points, this state lies 26 meV per Ni below parallel spins. The gap depends on the order: in MS2 and on the same k-points, the other state, with opposed spins and no net moment, has a gap that is 0.08 eV wider. The list leaves out further states, from −17.4 up.", "Band gap (MS2): 1.28 eV, from the top of the valence bands at a point near k = (0, 0, 1.11) in the minority spin to the bottom of the conduction bands at Γ in the other. The least direct gap within one spin is 1.41 eV, at Γ. Here k is in the reciprocal axes of the conventional cell."]}, "run_times": {"this_calculation": ["VASP, MS2 single point, 12 runs (light settings): from 3.5 min (10 atoms, 4×4×4 k-mesh, spin-polarised) to 10 min (20 atoms, 49 k-points, spin-polarised) on 4 vCPUs, summing to 81 min.", "VASP, MS2 single point, 11 runs (spin-polarised): from 6.0 min (10 atoms, 6×6×6 k-mesh) to 14 min (20 atoms, 108 k-points) on 16 vCPUs, summing to 87 min.", "The learned potential PET-OMat, finite-difference Hessian to precondition DFT's relaxation, 4 runs: from 8 s to 10 s (both of those: 10 atoms) on 4 vCPUs (AMD EPYC), summing to 36 s.", "VASP, MS2 relaxation, 4 runs (spin-polarised): from 8.0 min (10 atoms, 4×4×4 k-mesh, 3 steps) to 16 min (20 atoms, 32 k-points, 3 steps) on 16 vCPUs, summing to 41 min.", "VASP, MS2 single point with band energies (10 atoms, 6×6×6 k-mesh, bands at 102 k-points, spin-polarised): 14 min on 16 vCPUs (AMD EPYC).", "Together these used 43 vCPU-hours."]}}